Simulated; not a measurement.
{"formula": "TiO2", "space_group": "I4_1/amd", "property": "point defect", "of": {"defect": "Bi on Ti's site"}, "method": {"name": "HSE06 supercell at one k-point, with the atoms relaxed from where r²SCAN left them after a search in PBEsol, and corrected for its size, with r²SCAN's changes of energy in a larger supercell of 144 atoms", "program": "VASP 6.6.1, with our DFT code for the band gap and the permittivities, and pydefect 0.10.1 for the correction", "known_error": "This sort of defect wasn't checked systematically, but donors' levels deeper than 0.1 eV were 0.3 eV from measured ones on average, and anion vacancies' 0.5 eV; those tests had no larger supercell and no relaxation in the hybrid. This method failed a later check on impurities of many sorts, though it would have passed without the cases in Ge. It missed 11 of 52 measured levels, and we allowed at most a fifth. With each missed one put at a band edge, it was off by 17% of the gap on average, and a guess of mid-gap by 24%. That leaves out 54 more, which it hadn't settled or hadn't been run for. Of the 33 in hosts other than Ge it missed 2, and was off by 9%, against that guess's 24%."}, "notes": ["Charges from +1 to −1 were calculated, in a supercell of 72 atoms whose images lie 9.6 Å apart. There, at one mean-value k-point, away from Γ, VASP relaxed ten defect structures with PBEsol, and then, with r²SCAN, the best at each charge that the defect held. A relaxation stops, often at its first step in the second functional, once it is predicted to gain under 4 meV more in the first or 8 meV in the second, and that gain is counted. One that runs out of steps may have up to 50 meV left. The size correction (after Kumagai and Oba) uses a static permittivity of 27 to 57 by axis.", "Spin–orbit coupling is left out, and could move a level in the 6p shell of Bi by half an eV or more, though hardly one in its 6s shell.", "Only the nearest neighbours are listed, so longer bonds may be left out.", "In such a compound of Ti, HSE06's gap may be too wide as well as too narrow, and the levels' depths err with it.", "The remaining notes are on the crystal's structure and ground state.", "The gap in r²SCAN is typically 20 to 30% too narrow, by our tests."], "values": {"host_band_gap_eV": 3.67, "stable_charges": [1, -1], "transition_levels": [{"charges": "+1/-1", "above_valence_band_eV": 2.52, "below_conduction_band_eV": 1.15}]}, "structure": {"origin_choice": 2, "cell": {"a": 3.778, "c": 9.583}, "sites": [["Ti", "4a", 0, 0.75, 0.125], ["O", "8e", 0, 0.25, 0.0823]], "relaxed_in": "r²SCAN", "starting_structure": "a measured one from the Crystallography Open Database"}, "ground_state": {"method": "r²SCAN", "program": "our DFT code", "energy_above_hull_meV_per_atom": 0, "magnetic_order": "none"}, "notes_on_the_results": {"notes": ["VASP then relaxed the perfect cell and three of the defect's structures in HSE06, on the same lattice. The perfect cell's atoms moved by up to 0.01 Å, which gained 0.03 eV, and the defect's structures were given the same moves beforehand. The valence-band top is the perfect cell's highest level, moved by r²SCAN's step from its k-point to the true top. The gap of 3.67 eV is HSE06's by our DFT code on r²SCAN's structure, plus the 0.03 eV by which relaxing widened it at the cell's k-point.", "With r²SCAN, VASP also relaxed the states that are stable or nearly so in a larger supercell, of 144 atoms whose images lie 12.2 Å apart, and corrected them likewise. That changed their energies by −0.01 eV at +1, −0.04 eV at 0 and −0.02 eV at −1. HSE06 wasn't run in that cell, and its energies at those charges are given the same changes.", "As the Fermi level rises through the gap, the defect's charge goes from +1 to −1. (+1/−1) lies 2.52 eV above the valence-band top and 1.15 eV below the conduction-band bottom. It takes more than one electron at once (negative U), and there the charge 0 lies 0.26 eV higher.", "Counting from the valence-band top, the study from r²SCAN's energies, in HSE06's gap of 3.64 eV on r²SCAN's structure, has (+1/−1) at 2.45 eV.", "At a charge of +1, it has 6 O at 2.05 to 2.07 Å, where Ti had 6 O at 1.93 to 1.98 Å. At a charge of −1, it has 6 O at 2.17 to 2.31 Å, where Ti had 6 O at 1.93 to 1.98 Å.", "The defect's own relaxation in HSE06 gained 0.01 eV at +1, 0.01 eV at 0 and 0.01 eV at −1.", "The following capture's numbers are only for information, and aren't settled, since one of its two states isn't counted as stable. At a charge of −1 the defect can capture a hole from the valence-band top, which frees 2.26 eV. The atoms then move, by 1.4 amu^½ Å in mass-weighted distance, and give 0.89 eV to phonons, so the emission peaks at 1.37 eV. Of that relaxation, 0.27 eV is the correction for the cell's size, mostly for the ions' polarisation beyond it. The motion and its forces are only those within the cell. By the forces that set off that motion, the phonons' mean energy is 79 meV, and so the Huang–Rhys factor is 11. That makes the band 0.62 eV wide at half its height in the cold, and 0.65 eV at 300 K. The two states' parabolas cross 0.53 eV up, which is the classical barrier to capture without light. Any error in HSE06's gap passes into these energies. This capture is at the level (0/−1), 2.26 eV above the valence-band top and 1.41 eV below the conduction-band bottom. That isn't among the levels above, since the state at a charge of 0 misses being stable by 0.26 eV where it comes nearest. In that state, with one unpaired electron and 74% of the atoms' spin on one Bi and six O, it has 6 O at 2.11 to 2.19 Å, where Ti had 6 O at 1.93 to 1.98 Å.", "The functionals r²SCAN, HSE06 and DD-RSH-CAM agree that this defect can turn positive (a donor level) or negative (an acceptor level), and that it is stable at a charge of +1 and −1. A level counts here however deep it is, and needn't dope the crystal. The one level that can be compared is (+1/−1): r²SCAN, HSE06 and DD-RSH-CAM put it 67%, 69% and 66% of the way up their gaps, and differ by 3% of the gap. These results aren't independent: each hybrid starts from r²SCAN's structures and spins and tries no other charge, and r²SCAN takes HSE06's band edges."]}, "run_times": {"this_property": ["Our DFT code, r²SCAN single point (6 atoms, 147 k-points): 3 s on 4 vCPUs (AMD EPYC).", "Our DFT code, HSE06 single point with band energies (6 atoms, 147 k-points, bands at 5 k-points): 23 s on 16 vCPUs (AMD EPYC).", "Our DFT code, r²SCAN single point with band energies (6 atoms, 243 k-points, bands at 4 k-points): 7 s on 4 vCPUs (AMD EPYC).", "Our DFT code, r²SCAN DFPT Γ-point phonons, permittivity and Born charges with their ground state (6 atoms, 200 k-points, further k-points of its own for the field's response): 23 s on 4 vCPUs (Intel Xeon).", "pydefect, finite-size charge corrections, 15 runs: 2 to 3 s each on 4 vCPUs, summing to 34 s.", "Its runs, timed or not, include those on the perfect crystal, and the semilocal search for the defect's structures."]}}